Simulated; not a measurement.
{"formula": "TbFeC2", "space_group": "Amm2", "property": "magnetic ground state among collinear orders", "method": {"name": "r²SCAN", "program": "our DFT code", "known_error": "On metals of V to Ni other than oxides and halides in our tests, it told rightly whether a magnet has a net moment or is an antiferromagnet in 82 of 96, made strong magnets' net moments 14% too large on average, and gave moments to 13 of 22 that have no magnetic order. Its competing phases and elements may have used one too. Put on one zero, their energies agreed within 0.13 meV per atom in nine of ten, but about one magnetic run in fifty ended in another state."}, "notes": ["The moments are spins alone, and a site's is that within a sphere whose radius is about 0.4 of its atom's shortest bond.", "Tb is calculated as trivalent, with its 4f electrons held in the core, so their moment and levels are left out. Its PAW file is pslibrary's, regenerated with an added f projector that was set by agreement with VASP.", "r²SCAN puts the magnetic metals Cr, Fe and Co too low in energy beside many of their compounds, so one that has been made can seem unstable, most of all where that element is among its competing phases.", "r²SCAN can give a metal moments that are too large, or that the real one lacks, and can choose the wrong order."], "caution": "Some of these results are doubtful; see the notes after them.", "values": {"magnetic_order_without_4f_moments": "antiferromagnetic", "kind_of_order_is_decided_in_this_method": true, "net_moment_without_4f_moments_μB_per_formula_unit": 0.0, "site_moments_without_4f_moments_μB": {"Fe": [1.81, -1.81]}, "list_of_orders": [{"order": "spins opposed in all of the Fe–Fe pairs at 3.64 Å, all at 3.75 Å, none at 4.54 Å and none at 5.98 Å", "energy_meV_per_magnetic_atom": -9.3}, {"order": "parallel spins", "energy_meV_per_magnetic_atom": 0}, {"order": "spins opposed in all of the Fe–Fe pairs at 3.64 Å, half at 3.75 Å, all at 4.54 Å and all at 5.98 Å", "energy_meV_per_magnetic_atom": 9.4}, {"order": "spins opposed in none of the Fe–Fe pairs at 3.64 Å, half at 3.75 Å, all at 4.54 Å and all at 5.98 Å", "energy_meV_per_magnetic_atom": 18.0}, {"order": "the ground state's order (spins opposed in all of the Fe–Fe pairs at 3.64 Å, half at 3.75 Å, all at 4.54 Å and none at 5.98 Å)", "energy_meV_per_magnetic_atom": 20}]}, "structure": {"cell": {"a": 3.759, "b": 4.521, "c": 5.895}, "sites": [["Tb", "2a", 0, 0, 0], ["Fe", "2b", 0.5, 0, 0.4066], ["C", "4e", 0.5, 0.1561, 0.7166]], "relaxed_in": "r²SCAN", "starting_structure": "a calculated one from the Materials Project"}, "ground_state": {"method": "r²SCAN", "program": "our DFT code", "energy_above_hull_meV_per_atom": 15}, "notes_on_the_results": {"notes": ["By their coarse meshes of k-points, the list's energies can be several meV off.", "Spins are opposed in half of the Fe–Fe pairs at 3.71 Å and in all at 3.76 Å. The spins form (110) layers 1.4 Å apart, two up and two down.", "This is the lowest state found from 14 collinear starts. The list's distances and energies, per Fe, are from rougher runs with fewer k-points, on the structure relaxed from parallel spins. With the two compared states relaxed and with the full k-points, this state lies 34 meV per Fe below parallel spins. The order that is lowest in the list ends 7.8 meV per Fe above this one. The list leaves out further states, from +21 up.", "In its magnetic order, a distortion shifts atoms by up to 0.03 Å, which is averaged out in the structure that is given."]}}